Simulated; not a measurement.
{"formula": "LaCoO3", "space_group": "C2/c", "property": "lattice thermal conductivity", "of": {"temperature_K": 300}, "method": {"name": "the phonons' Boltzmann equation with three-phonon, four-phonon and isotope scattering but none by spins, and wave-like tunnelling between branches, on forces from r²SCAN+U", "program": "The DFT code, phono3py 4.13 and FourPhonon 1.3, with our own scripts for the force constants", "known_error": "Our test against measurement left out runs that failed such a check."}, "notes": ["The forces are those of the antiferromagnetic state that was calculated, at 0 K. Heat that the spins carry is left out, and so is their scattering of phonons. That scattering would lower the lattice's part, above all where the spins are disordered. In our test at 300 K, MnF₂, MnO and MnTe, and NiO and Fe₂O₃ with a U, came out at 0.7 to 1.4 times their measured conductivities, but Cr₂O₃ at 3.4 times.", "An element's sites are numbered in the order in which the structure lists them.", "Wavevectors q are in the reciprocal axes of the conventional cell.", "The remaining notes are on the crystal's structure and ground state.", "In our tests on oxides, the gap in r²SCAN with a U missed measured ones by 0.5 eV on average, and was about as often too wide as too narrow.", "r²SCAN+U can choose the wrong magnetic order, or give one to a crystal that really has none."], "caution": "Some of these results are doubtful; see the notes after them.", "values": {"conductivity_W_per_m_K": null}, "structure": {"cell": {"a": 9.468, "b": 5.559, "c": 5.403, "beta": 123.43}, "sites": [["La", "4e", 0, 0.2512, 0.25], ["Co", "4c", 0.25, 0.25, 0], ["O", "4e", 0, 0.6824, 0.25], ["O", "8f", 0.2166, 0.0373, 0.6918]], "relaxed_in": "r²SCAN+U (U = 2.3 eV on Co)", "starting_structure": "a measured one from the Crystallography Open Database"}, "ground_state": {"method": "r²SCAN+U", "program": "dft", "energy_above_hull_meV_per_atom": 7, "magnetic_order": "antiferromagnetic", "kind_of_order_is_decided_in_this_method": false}, "notes_on_the_results": {"notes": ["The conductivity isn't settled, since the fitted force constants miss the cubic forces by 27.5%, where the limit is 25%. That is a failure of the fit, which in a magnet or a metal can come of the electrons changing their state as the atoms move.", "The solution itself came to 2.67 W/(m K), as a mean over directions. That and the figures below may be far off, and count as no values. The force constants were fitted to the forces in 142 randomly displaced supercells, with Born charges found by perturbation theory with PBEsol+U, on the crystal as relaxed in that, with a U of 3.32 eV on Co.", "By direction, the solution came to 2.51 W/(m K) along a, 2.64 along b and 2.87 along c.", "The heat capacity is 2.89 MJ/(m³ K). In displacements as large as classical thermal motion's, the cubic forces are 16% of the harmonic ones. The strongest bonds set that figure, which says little of a loosely held atom. Over all the modes, most of which carry little heat, the phonons' widths are on average 5.3% of their frequencies. Four-phonon collisions make 15% of the scattering of those that carry the heat.", "Half of the heat is carried by phonons below 92 cm⁻¹, and nine tenths below 433, in a spectrum that reaches 660. Half is carried by free paths of over 2.4 nm, in modes that hold 3.8% of the heat capacity. Half is carried by phonons that are faster than 2.7 km/s, and half by those that live longer than 1.3 ps. These medians follow whichever modes still carry the heat, so more scattering can raise them.", "By frequency, in steps of 50 cm⁻¹ from zero, the shares of the heat are 28, 24, 6, 7, 9, 7, 4, 3, 4 and 4%, with 5% above 500. By branch, counted from the lowest at each wavevector, the first 6 carry 17, 22, 9, 4, 3 and 2%, and the other 24 together 43%.", "These are the 8 modes with the largest shares of the heat on this mesh of 990 wavevectors, each with its number of equivalent wavevectors, its frequency, speed and lifetime, and their joint share: branch 2 at q = (0, 1/9, 1/11), ×4, 31 cm⁻¹, 3.1 km/s, 14 ps, 1.5%; branch 3 at q = (0, 0, 1/11), ×2, 45 cm⁻¹, 6.4 km/s, 5.9 ps, 1.4%; branch 2 at q = (1/5, 1/9, 0), ×4, 35 cm⁻¹, 3.2 km/s, 13 ps, 1.4%; branch 2 at q = (0, 1/9, 0), ×2, 20 cm⁻¹, 3.0 km/s, 25 ps, 1.4%; branch 3 at q = (0, 1/9, 0), ×2, 43 cm⁻¹, 6.1 km/s, 6.0 ps, 1.4%; branch 1 at q = (0, 0, 1/11), ×2, 17 cm⁻¹, 2.7 km/s, 29 ps, 1.3%; branch 3 at q = (1/5, 0, −1/11), ×2, 44 cm⁻¹, 5.9 km/s, 5.2 ps, 1.2%; branch 1 at q = (0, 1/9, 1/11), ×4, 28 cm⁻¹, 3.2 km/s, 9.8 ps, 1.1%. The modes nearest Γ also stand for the longer waves that the mesh misses, so their shares, and those of the lowest frequencies, depend on the mesh.", "It would be 21% higher without four-phonon scattering, the same with one isotope of each element, and 1% lower by relaxation times, which treat every collision as resisting the flow. Tunnelling between modes gives 23% of it, or 0.62 W/(m K), which is left out of the shares of the heat above. Our own correction for the longest sound waves, which phono3py's mesh samples poorly, gives 7% of the conductivity. In grains of 100 nm, whose walls scatter every phonon, it is 2.46 W/(m K), or 92% as much. Of the heat in those grains, tunnelling aside, half is carried below 111 cm⁻¹ and nine tenths below 444, and the lowest three branches carry 43%. With the bulk crystal's tunnelling, the conductivity within such a grain is 2.34 W/(m K) along a, 2.42 along b and 2.67 along c. Tunnelling isn't calculated again for the mean values without four-phonon scattering, with one isotope of each element and in grains, but is held at 0.62 W/(m K).", "By the fitted force constants, the lowest optical mode at Γ is 48 cm⁻¹, with 82% of its kinetic energy on O (43% on O1 and 40% on O2) and 18% on La; and the lowest mode of the waves that double the cell, at the zone-boundary point q = (1, 0, 0), is 58 cm⁻¹, moving the atoms mostly along c, with 79% of its kinetic energy on La and 21% on O (20% on O2).", "At 300 K its phonons are strongly damped. Heat then also shifts their frequencies, which is left out, and can change the value by a third or more.", "A separate calculation of its harmonic spectrum, by frozen waves, found no imaginary mode at its own wavevectors.", "The remaining notes are on the crystal's structure and ground state.", "Its volume ends 7% larger than in the measured structure from which it began, which is beyond the usual error.", "The crystal lies 7 meV per atom above another structure of this formula, one from the Materials Project in space group R-3c."]}, "run_times": {"this_property": ["Drawing of randomly displaced supercells: 2 s on 4 vCPUs (AMD EPYC).", "r²SCAN+U single point, 142 runs (spin-polarised): from 22 s (30 atoms, 18 k-points) to 5.6 min (50 atoms, 18 k-points) on 16 vCPUs (AMD EPYC), summing to 2.3 h.", "r²SCAN+U single point, 4 runs (30 atoms, 12 k-points, spin-polarised): 54 to 85 s each on 4 vCPUs (AMD EPYC), summing to 4.3 min.", "PBEsol+U single point, 4 runs (10 atoms, spin-polarised): from 13 s (48 k-points, light settings) to 16 s (72 k-points) on 4 vCPUs (AMD EPYC), summing to 57 s.", "PBEsol+U search for the lowest filling of the orbitals, 2 runs (10 atoms, 3×3×3 k-mesh, spin-polarised, light settings): 11 to 47 s each on 4 vCPUs (AMD EPYC).", "PBEsol+U relaxation, 2 runs (10 atoms, spin-polarised): 17 s (7×7×7 k-mesh, 2 steps) and 23 s (72 k-points, 12 steps) on 16 vCPUs (AMD EPYC).", "PBEsol+U single point with band energies, 2 runs (10 atoms, 7×7×7 k-mesh, spin-polarised): 19 s (bands at 65 k-points) and 22 s (bands at 248 k-points) on 16 vCPUs (AMD EPYC).", "PBEsol+U DFPT permittivity and Born charges with their ground state (10 atoms, 192 k-points, 384-point k-mesh for the field's response in a reduced basis, 4,800-point k-mesh for the sum of the electric susceptibility, spin-polarised): 7.4 min on 16 vCPUs (AMD EPYC).", "phono3py and FourPhonon, phonon Boltzmann transport with three-phonon scattering and randomly sampled four-phonon processes, after a fit of force constants to given forces (10 atoms, 990 three-phonon q-points): 4.6 min on 16 vCPUs (Intel Xeon).", "Together these used 40 vCPU-hours."]}}